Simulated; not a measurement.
{"formula": "PrScO3", "space_group": "Pnma", "property": "the gap and the moments in a hybrid functional", "method": {"name": "a hybrid functional, starting from the crystal as relaxed in r²SCAN", "program": "dft", "settings": {"hybrid": "r2SCANh"}, "run_in": "r²SCANh", "as_run": ["The DFT code calculated the crystal as relaxed in r²SCAN, with no atom moved, in r²SCANh, which has 10% exact exchange at every range, with the rest of exchange and correlation from r²SCAN."], "in_general": "Bands and any moments are made self-consistent in the hybrid from the ground state's magnetic order, with atoms held and without spin–orbit coupling. The less a crystal screens, the more exact exchange it needs. In our tests against 125 nonmagnetic solids' measured gaps, HSE06 was mostly nearer where PBE0 gave under 5 eV, which averaged 0.5 too wide. PBE0 was nearer above. Beyond 6.5 eV both fell short. The DFT code gives the levels and the moments, and our own scripts find the band edges among them.", "caveats": ["The 4f electrons of Pr are held in the core, so these bands lack their levels, some of which may really lie inside a gap.", "Our PAW files hold the 4f electrons of Pr in the core, as those of a trivalent ion, so its 4f moments and levels are left out unless a method treats that shell by name."]}, "notes": ["The DFT code calculated the crystal as relaxed in r²SCAN, with no atom moved, in r²SCANh, which has 10% exact exchange at every range, with the rest of exchange and correlation from r²SCAN.", "The 4f electrons of Pr are held in the core, so these bands lack their levels, some of which may really lie inside a gap."], "values": {"band_gap_by_r²SCANh_in_eV": 5.81}, "structure": {"cell": {"a": 5.812, "b": 8.054, "c": 5.618}, "sites": [["Pr", "4c", 0.0536, 0.25, 0.4855], ["Sc", "4a", 0, 0, 0], ["O", "4c", 0.4638, 0.25, 0.603], ["O", "8d", 0.2023, 0.5548, 0.7017]], "relaxed_in": "r²SCAN", "starting_structure": "a measured one from the Crystallography Open Database"}, "notes_on_the_results": {"notes": ["Band gap (r²SCANh): 5.81 eV, direct, at Γ. r²SCAN's own gap is 4.88 eV, and direct."]}, "run_times": {"this_calculation": ["r²SCANh single point with band energies (20 atoms, 24 k-points, bands at 6 k-points): 86 s on 16 vCPUs (AMD EPYC)."]}}